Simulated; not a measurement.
{"material": "amorphous Ge₀.₈Si₀.₂O₂ on Si", "family": "amorphous insulators on silicon, germanium and other cubic channels", "design": {"channel": "Si", "host": "Ge", "guest": "Si", "share": 0.2, "nitrogen": 0}, "what": "one periodic stack of amorphous Ge₀.₈Si₀.₂O₂ and Si(001), with two interfaces", "formula": "Ge32O96Si96", "method": "A stack is periodic, with two abrupt interfaces on Si(001), and has no native oxide, interlayer, hydrogen or fixed charge. The insulator has just enough extra anions to take the electrons of the faces' cut bonds. The insulator was melted and quenched between the faces by the learned potential PET-MAD, with every mass set to 25 u, under restraints that keep the channel whole, its back bonds free of anions, the anions apart and the film unpolarised. Then r²SCAN relaxed it for up to about eight steps at one k-point, with the channel's inner planes held, and lined up the two sides by the potentials at their atoms. The insulator's edges are medians over 6 cells of the glass alone, which PET-MAD quenched and r²SCAN relaxed. They are from PBE0 with 1/ε∞ of exact exchange, in one snapshot of PET-MAD's zero-point and 300 K vibrations. The channel's edges are HSE06's at r²SCAN's lattice, with the valence edge raised as spin–orbit coupling raises r²SCAN's. The code is our DFT code, but for the channel's lattice and spin–orbit shift and the glass's ε∞, which are VASP's.", "check_against_measurements": {"summary": "This method failed its check, against internal photoemission from one group on 12 channels and photoemission from seven groups on silicon. Between channels, a change in the insulator's conduction edge over the channel's valence edge was 0.68 eV off (root mean square), where 0.5 was allowed and predicting no change gives 0.70. A change of insulator was 0.69 eV off for electrons, against 0.64, and 0.87 for holes, against 0.92. Without silica, both were about twice as far off as predicting no change. Against internal photoemission, the conduction edges of insulators other than silica lay 0.5 eV too low on silicon, on average, and 0.5 eV too high on germanium. Barriers for holes were 0.7 eV too high on average, and Al₂O₃'s and HfO₂'s on silicon 0.9 to 2.3 eV too high. Nine of the alloy channels weren't compared, SiGe among them. The channel's gap, which the barrier for electrons subtracts, is unchecked, as are the density, the permittivity and the bonds.", "properties": {}}, "caveats": ["The potential feels no long-range field, and it sets where the ions near the interface end up, and so the interface's dipole. Melting eight pairs again in r²SCAN moved their mean barriers by up to 0.7 eV, and the standard errors leave that out.", "A stack has a gap if r²SCAN gives it over 0.3 eV at its one k-point. The others are averaged in, and the mean is unsound if they are the majority.", "By our own rule, a cell is partly crystallised if its cations' strongest Bragg peak is over half a perfect crystal's. Glassy ones have 0.15 to 0.4 of it, and some lie between.", "The hybrid's gaps of these glasses can miss those of real films by about 2 eV either way. Silica's is 9.9 eV against a measured 8.9 (Afanas'ev and Stesmans, 2000)."], "this_stack": {"electron_barrier_ev": 0.767, "hole_barrier_ev": 5.252, "r2scan_gap_at_one_k_point_ev": 0.535}, "mean_of_all_stacks": {"electron_barrier_ev": null, "hole_barrier_ev": null, "percent_with_a_gap": 40.0}, "partly_crystallised": false, "strongest_bragg_peak_of_the_cations": 0.181, "mean_atom_of_the_channel_faces": {"bonds_to_insulator_anions": 2.188, "bonds_to_insulator_cations": 0.0, "bonds_along_the_face": 0.0, "share_with_under_four_bonds": 0.0}, "largest_force_left_ev_angstrom": 0.119, "quench_ps": 14.7, "structure_from_learned_potential": {"lattice_angstrom": [[10.88, 0.0, 0.0], [0.0, 10.88, 0.0], [0.0, 0.0, 31.739]], "sites_fractional": [["Si", 0.0503, 0.0088, 0.4306], ["Si", 0.2319, 0.2358, 0.4226], ["Si", 0.9804, 0.4834, 0.4243], ["Si", 0.2816, 0.7529, 0.4277], ["Si", 0.4715, 0.9549, 0.4436], ["Si", 0.7871, 0.2608, 0.4347], ["Si", 0.5173, 0.5071, 0.4314], ["Si", 0.7208, 0.7268, 0.4341], ["Si", 0.1192, 0.3724, 0.3808], ["Si", 0.3832, 0.1196, 0.3867], ["Si", 0.1365, 0.8731, 0.3806], ["Si", 0.383, 0.612, 0.3807], ["Si", 0.6306, 0.3643, 0.3903], ["Si", 0.8841, 0.1105, 0.3907], ["Si", 0.617, 0.8759, 0.3904], ["Si", 0.8692, 0.6325, 0.3872], ["Si", 0.9924, 0.2423, 0.3424], ["Si", 0.2567, 0.0054, 0.3414], ["Si", 0.9985, 0.7512, 0.3433], ["Si", 0.2477, 0.4969, 0.3407], ["Si", 0.5019, 0.2493, 0.3446], ["Si", 0.7482, 0.9973, 0.3464], ["Si", 0.5024, 0.7516, 0.3427], ["Si", 0.7481, 0.4981, 0.3448], ["Si", 0.125, 0.125, 0.2999], ["Si", 0.375, 0.375, 0.2999], ["Si", 0.125, 0.625, 0.2999], ["Si", 0.375, 0.875, 0.2999], ["Si", 0.625, 0.125, 0.2999], ["Si", 0.875, 0.375, 0.2999], ["Si", 0.625, 0.625, 0.2999], ["Si", 0.875, 0.875, 0.2999], ["Si", 0.0, 0.0, 0.2571], ["Si", 0.25, 0.25, 0.2571], ["Si", 0.0, 0.5, 0.2571], ["Si", 0.25, 0.75, 0.2571], ["Si", 0.5, 0.0, 0.2571], ["Si", 0.75, 0.25, 0.2571], ["Si", 0.5, 0.5, 0.2571], ["Si", 0.75, 0.75, 0.2571], ["Si", 0.125, 0.375, 0.2142], ["Si", 0.375, 0.125, 0.2142], ["Si", 0.125, 0.875, 0.2142], ["Si", 0.375, 0.625, 0.2142], ["Si", 0.625, 0.375, 0.2142], ["Si", 0.875, 0.125, 0.2142], ["Si", 0.625, 0.875, 0.2142], ["Si", 0.875, 0.625, 0.2142], ["Si", 0.0, 0.25, 0.1714], ["Si", 0.25, 0.0, 0.1714], ["Si", 0.0, 0.75, 0.1714], ["Si", 0.25, 0.5, 0.1714], ["Si", 0.5, 0.25, 0.1714], ["Si", 0.75, 0.0, 0.1714], ["Si", 0.5, 0.75, 0.1714], ["Si", 0.75, 0.5, 0.1714], ["Si", 0.125, 0.125, 0.1285], ["Si", 0.375, 0.375, 0.1285], ["Si", 0.125, 0.625, 0.1285], ["Si", 0.375, 0.875, 0.1285], ["Si", 0.625, 0.125, 0.1285], ["Si", 0.875, 0.375, 0.1285], ["Si", 0.625, 0.625, 0.1285], ["Si", 0.875, 0.875, 0.1285], ["Si", 0.007, 0.9923, 0.0872], ["Si", 0.2395, 0.2627, 0.0865], ["Si", 0.9946, 0.5055, 0.0839], ["Si", 0.2546, 0.7496, 0.0858], ["Si", 0.5001, 0.0038, 0.084], ["Si", 0.7472, 0.249, 0.0837], ["Si", 0.5028, 0.4979, 0.0853], ["Si", 0.7457, 0.755, 0.0845], ["Si", 0.1193, 0.388, 0.0392], ["Si", 0.3731, 0.1438, 0.0473], ["Si", 0.1433, 0.8808, 0.0414], ["Si", 0.3832, 0.6299, 0.0435], ["Si", 0.6203, 0.3741, 0.0386], ["Si", 0.8803, 0.114, 0.047], ["Si", 0.6274, 0.8828, 0.0388], ["Si", 0.8629, 0.625, 0.0406], ["Si", 0.0122, 0.2268, 0.0043], ["Si", 0.2366, 0.042, 0.0047], ["Si", 0.9552, 0.7415, 0.9875], ["Si", 0.2696, 0.5026, 0.9993], ["Si", 0.4597, 0.2811, 0.9985], ["Si", 0.7852, 0.9796, 0.998], ["Si", 0.5207, 0.7366, 0.998], ["Si", 0.722, 0.5199, 0.9963], ["O", 0.3305, 0.7837, 0.5293], ["O", 0.9944, 0.3617, 0.5381], ["Ge", 0.7585, 0.4332, 0.8992], ["Ge", 0.073, 0.4065, 0.7462], ["O", 0.8441, 0.1622, 0.8192], ["O", 0.8937, 0.9024, 0.5483], ["O", 0.8031, 0.2245, 0.577], ["O", 0.0604, 0.7221, 0.53], ["Ge", 0.0377, 0.8827, 0.5256], ["O", 0.3639, 0.3917, 0.9842], ["O", 0.5041, 0.3281, 0.7067], ["O", 0.7847, 0.4553, 0.9561], ["O", 0.996, 0.9448, 0.8327], ["O", 0.2716, 0.6287, 0.8145], ["O", 0.5705, 0.2085, 0.5409], ["O", 0.4119, 0.4152, 0.5551], ["O", 0.5492, 0.8342, 0.6437], ["O", 0.8802, 0.3755, 0.4324], ["O", 0.3988, 0.9965, 0.7539], ["O", 0.2681, 0.3471, 0.4535], ["Ge", 0.7063, 0.7109, 0.8782], ["O", 0.296, 0.2072, 0.8959], ["Ge", 0.5457, 0.343, 0.5679], ["O", 0.2078, 0.4755, 0.7273], ["Ge", 0.9807, 0.8004, 0.8564], ["O", 0.5399, 0.0821, 0.6761], ["O", 0.483, 0.7949, 0.8003], ["O", 0.1528, 0.7121, 0.4497], ["O", 0.2425, 0.8837, 0.8073], ["O", 0.3778, 0.6738, 0.46], ["O", 0.8129, 0.0677, 0.7378], ["O", 0.7531, 0.0787, 0.9607], ["Si", 0.2699, 0.0065, 0.7797], ["Si", 0.4718, 0.8499, 0.9072], ["O", 0.7619, 0.2698, 0.906], ["O", 0.1245, 0.1341, 0.9923], ["O", 0.1555, 0.9526, 0.5555], ["O", 0.6308, 0.0191, 0.8004], ["O", 0.9909, 0.0757, 0.6827], ["O", 0.958, 0.4242, 0.7085], ["O", 0.8665, 0.8624, 0.9788], ["O", 0.6201, 0.6286, 0.986], ["O", 0.3591, 0.6493, 0.6796], ["O", 0.2571, 0.2602, 0.5267], ["Ge", 0.779, 0.6865, 0.7746], ["Ge", 0.1062, 0.1359, 0.7153], ["O", 0.1362, 0.1298, 0.4407], ["O", 0.6705, 0.653, 0.8255], ["Ge", 0.3832, 0.1085, 0.9268], ["O", 0.0721, 0.2074, 0.8496], ["O", 0.2749, 0.3721, 0.8276], ["Ge", 0.23, 0.2279, 0.8462], ["O", 0.5037, 0.6148, 0.6093], ["O", 0.9491, 0.6901, 0.8159], ["Ge", 0.4267, 0.7302, 0.6376], ["Si", 0.8427, 0.0783, 0.6882], ["O", 0.5329, 0.6465, 0.522], ["Ge", 0.2361, 0.2863, 0.6384], ["O", 0.844, 0.7893, 0.8847], ["O", 0.3886, 0.244, 0.6267], ["Ge", 0.8842, 0.2427, 0.5292], ["O", 0.1285, 0.2294, 0.6033], ["Ge", 0.1308, 0.6322, 0.9197], ["O", 0.5531, 0.4745, 0.7733], ["O", 0.4432, 0.5238, 0.8552], ["O", 0.2298, 0.5985, 0.9618], ["O", 0.0706, 0.2467, 0.7532], ["Ge", 0.6094, 0.6115, 0.5679], ["Ge", 0.7551, 0.8397, 0.5313], ["O", 0.6085, 0.8718, 0.7271], ["Ge", 0.5312, 0.9237, 0.7717], ["O", 0.8201, 0.524, 0.7803], ["O", 0.7846, 0.2275, 0.486], ["Ge", 0.9581, 0.0945, 0.8499], ["O", 0.5209, 0.8538, 0.4809], ["O", 0.4104, 0.0142, 0.5623], ["Ge", 0.2238, 0.5581, 0.6798], ["Ge", 0.5813, 0.5044, 0.8272], ["O", 0.7284, 0.7198, 0.5681], ["Ge", 0.5075, 0.2321, 0.6631], ["O", 0.625, 0.6119, 0.4413], ["O", 0.0996, 0.6528, 0.6708], ["O", 0.7704, 0.9655, 0.6646], ["O", 0.6658, 0.2615, 0.7645], ["O", 0.771, 0.7812, 0.4793], ["O", 0.3672, 0.7773, 0.8802], ["Ge", 0.9617, 0.73, 0.6551], ["O", 0.9005, 0.4876, 0.8734], ["O", 0.2971, 0.0097, 0.9591], ["Si", 0.4422, 0.7398, 0.4998], ["O", 0.4703, 0.4392, 0.4741], ["O", 0.0113, 0.5265, 0.4718], ["Ge", 0.3408, 0.77, 0.8258], ["O", 0.6702, 0.5778, 0.9038], ["O", 0.7897, 0.2063, 0.6688], ["O", 0.4602, 0.9971, 0.8986], ["O", 0.4893, 0.0761, 0.4747], ["O", 0.608, 0.302, 0.6227], ["O", 0.3087, 0.82, 0.6152], ["Si", 0.2946, 0.5106, 0.8461], ["Ge", 0.7771, 0.2978, 0.6241], ["Si", 0.6123, 0.378, 0.7394], ["O", 0.2361, 0.5268, 0.5164], ["O", 0.8358, 0.4394, 0.6377], ["O", 0.9893, 0.6518, 0.9473], ["O", 0.9385, 0.2472, 0.9605], ["O", 0.9106, 0.076, 0.9014], ["O", 0.0076, 0.1348, 0.5296], ["Ge", 0.3306, 0.3983, 0.5038], ["O", 0.2309, 0.446, 0.6399], ["Ge", 0.9294, 0.5224, 0.821], ["O", 0.1611, 0.0144, 0.7451], ["Si", 0.8393, 0.4879, 0.6873], ["O", 0.0572, 0.4563, 0.7983], ["Ge", 0.7364, 0.128, 0.7813], ["Si", 0.8386, 0.1716, 0.9323], ["Ge", 0.6152, 0.9391, 0.6773], ["O", 0.1128, 0.761, 0.8851], ["O", 0.6731, 0.3964, 0.8504], ["O", 0.8511, 0.6353, 0.6853], ["O", 0.0857, 0.7967, 0.0033], ["Ge", 0.3019, 0.8963, 0.5667], ["O", 0.6074, 0.8282, 0.8888], ["O", 0.2215, 0.2024, 0.685], ["O", 0.3321, 0.8956, 0.4375], ["Ge", 0.1138, 0.2495, 0.5484], ["O", 0.1946, 0.5224, 0.8847], ["O", 0.7104, 0.446, 0.7087], ["O", 0.2871, 0.1245, 0.8098], ["Ge", 0.1239, 0.6186, 0.4942], ["O", 0.6611, 0.9688, 0.5396], ["O", 0.4642, 0.7996, 0.9553], ["O", 0.4854, 0.2, 0.9557], ["O", 0.0217, 0.934, 0.4734], ["Ge", 0.531, 0.0575, 0.5285], ["O", 0.6621, 0.458, 0.5636]]}, "structure_after_r2scan": {"lattice_angstrom": [[10.88, 0.0, 0.0], [0.0, 10.88, 0.0], [0.0, 0.0, 31.739]], "sites_fractional": [["Si", 0.0505, 0.0108, 0.4315], ["Si", 0.2309, 0.2362, 0.423], ["Si", 0.9803, 0.4809, 0.4255], ["Si", 0.2977, 0.74, 0.4281], ["Si", 0.4705, 0.9646, 0.4387], ["Si", 0.7846, 0.2621, 0.4344], ["Si", 0.5138, 0.5124, 0.4335], ["Si", 0.7227, 0.7244, 0.4344], ["Si", 0.1177, 0.3716, 0.3821], ["Si", 0.3831, 0.1199, 0.3882], ["Si", 0.1264, 0.8825, 0.3788], ["Si", 0.3836, 0.609, 0.3786], ["Si", 0.6269, 0.3666, 0.391], ["Si", 0.8831, 0.1111, 0.3907], ["Si", 0.6202, 0.8732, 0.3918], ["Si", 0.8702, 0.6294, 0.3883], ["Si", 0.9928, 0.2429, 0.3426], ["Si", 0.2582, 0.0071, 0.3418], ["Si", 0.9966, 0.7482, 0.3434], ["Si", 0.2446, 0.4942, 0.3406], ["Si", 0.5011, 0.2489, 0.3449], ["Si", 0.748, 0.9957, 0.3464], ["Si", 0.5039, 0.7525, 0.343], ["Si", 0.7477, 0.4976, 0.3452], ["Si", 0.125, 0.125, 0.2999], ["Si", 0.375, 0.375, 0.2999], ["Si", 0.125, 0.625, 0.2999], ["Si", 0.375, 0.875, 0.2999], ["Si", 0.625, 0.125, 0.2999], ["Si", 0.875, 0.375, 0.2999], ["Si", 0.625, 0.625, 0.2999], ["Si", 0.875, 0.875, 0.2999], ["Si", 0.0, 0.0, 0.2571], ["Si", 0.25, 0.25, 0.2571], ["Si", 0.0, 0.5, 0.2571], ["Si", 0.25, 0.75, 0.2571], ["Si", 0.5, 0.0, 0.2571], ["Si", 0.75, 0.25, 0.2571], ["Si", 0.5, 0.5, 0.2571], ["Si", 0.75, 0.75, 0.2571], ["Si", 0.125, 0.375, 0.2142], ["Si", 0.375, 0.125, 0.2142], ["Si", 0.125, 0.875, 0.2142], ["Si", 0.375, 0.625, 0.2142], ["Si", 0.625, 0.375, 0.2142], ["Si", 0.875, 0.125, 0.2142], ["Si", 0.625, 0.875, 0.2142], ["Si", 0.875, 0.625, 0.2142], ["Si", 0.0, 0.25, 0.1714], ["Si", 0.25, 0.0, 0.1714], ["Si", 0.0, 0.75, 0.1714], ["Si", 0.25, 0.5, 0.1714], ["Si", 0.5, 0.25, 0.1714], ["Si", 0.75, 0.0, 0.1714], ["Si", 0.5, 0.75, 0.1714], ["Si", 0.75, 0.5, 0.1714], ["Si", 0.125, 0.125, 0.1285], ["Si", 0.375, 0.375, 0.1285], ["Si", 0.125, 0.625, 0.1285], ["Si", 0.375, 0.875, 0.1285], ["Si", 0.625, 0.125, 0.1285], ["Si", 0.875, 0.375, 0.1285], ["Si", 0.625, 0.625, 0.1285], ["Si", 0.875, 0.875, 0.1285], ["Si", 0.0069, 0.9917, 0.0874], ["Si", 0.2397, 0.2619, 0.0866], ["Si", 0.9951, 0.5048, 0.0842], ["Si", 0.2545, 0.7491, 0.086], ["Si", 0.4991, 0.0043, 0.0846], ["Si", 0.7467, 0.2491, 0.0839], ["Si", 0.5032, 0.4967, 0.085], ["Si", 0.7455, 0.7545, 0.0848], ["Si", 0.1176, 0.3858, 0.0392], ["Si", 0.3725, 0.1427, 0.0471], ["Si", 0.1428, 0.8802, 0.0424], ["Si", 0.382, 0.6285, 0.0435], ["Si", 0.6204, 0.3721, 0.0376], ["Si", 0.8791, 0.1138, 0.0477], ["Si", 0.6245, 0.8821, 0.0396], ["Si", 0.8623, 0.6234, 0.0416], ["Si", 0.01, 0.2246, 0.0047], ["Si", 0.2333, 0.0417, 0.0057], ["Si", 0.9538, 0.7417, 0.9893], ["Si", 0.2687, 0.4993, 0.0004], ["Si", 0.4581, 0.2793, 0.9987], ["Si", 0.7833, 0.9774, 0.0002], ["Si", 0.5209, 0.7343, 0.9989], ["Si", 0.7224, 0.5201, 0.9968], ["O", 0.3224, 0.7846, 0.5249], ["O", 0.9845, 0.3574, 0.5387], ["Ge", 0.7495, 0.4274, 0.8999], ["Ge", 0.0634, 0.4061, 0.7453], ["O", 0.8331, 0.1548, 0.8197], ["O", 0.8954, 0.8976, 0.5495], ["O", 0.8022, 0.2142, 0.577], ["O", 0.0638, 0.7225, 0.5294], ["Ge", 0.0382, 0.8825, 0.5259], ["O", 0.3627, 0.3899, 0.9841], ["O", 0.5008, 0.3235, 0.7058], ["O", 0.7843, 0.4598, 0.9553], ["O", 0.9797, 0.9368, 0.8341], ["O", 0.2642, 0.6269, 0.8149], ["O", 0.571, 0.1936, 0.5427], ["O", 0.4146, 0.4108, 0.5557], ["O", 0.5398, 0.8315, 0.6436], ["O", 0.881, 0.3741, 0.4371], ["O", 0.3842, 0.9883, 0.7524], ["O", 0.2692, 0.3421, 0.456], ["Ge", 0.6946, 0.7031, 0.8793], ["O", 0.2896, 0.2024, 0.8955], ["Ge", 0.547, 0.3332, 0.5653], ["O", 0.1981, 0.4764, 0.727], ["Ge", 0.9697, 0.7927, 0.8582], ["O", 0.539, 0.0796, 0.6782], ["O", 0.474, 0.7956, 0.8016], ["O", 0.1652, 0.7081, 0.4486], ["O", 0.2334, 0.8833, 0.8093], ["O", 0.3941, 0.6681, 0.4614], ["O", 0.8044, 0.0616, 0.7378], ["O", 0.7473, 0.0744, 0.9624], ["Si", 0.2593, 0.0034, 0.7801], ["Si", 0.4646, 0.8469, 0.9082], ["O", 0.7499, 0.2655, 0.9084], ["O", 0.1224, 0.1335, 0.9913], ["O", 0.1542, 0.9502, 0.5574], ["O", 0.6147, 0.0234, 0.7983], ["O", 0.9832, 0.0668, 0.6832], ["O", 0.9494, 0.4263, 0.7076], ["O", 0.8643, 0.8616, 0.98], ["O", 0.623, 0.6308, 0.9852], ["O", 0.3545, 0.6397, 0.6777], ["O", 0.2525, 0.2641, 0.5306], ["Ge", 0.7725, 0.6837, 0.7762], ["Ge", 0.0958, 0.1325, 0.7155], ["O", 0.1392, 0.1278, 0.4425], ["O", 0.6616, 0.6478, 0.8259], ["Ge", 0.3783, 0.1065, 0.9273], ["O", 0.0653, 0.1963, 0.8484], ["O", 0.2627, 0.3686, 0.8278], ["Ge", 0.2228, 0.2225, 0.8461], ["O", 0.5192, 0.604, 0.6126], ["O", 0.9377, 0.684, 0.8171], ["Ge", 0.4271, 0.7176, 0.636], ["Si", 0.8351, 0.0717, 0.6882], ["O", 0.5342, 0.661, 0.5271], ["Ge", 0.2287, 0.2766, 0.6379], ["O", 0.8347, 0.7762, 0.8872], ["O", 0.3809, 0.2323, 0.6274], ["Ge", 0.8779, 0.2366, 0.528], ["O", 0.1173, 0.2238, 0.6037], ["Ge", 0.1266, 0.6292, 0.921], ["O", 0.5454, 0.4689, 0.7731], ["O", 0.4346, 0.5169, 0.8544], ["O", 0.2279, 0.5924, 0.9618], ["O", 0.0569, 0.2463, 0.7518], ["Ge", 0.6172, 0.6038, 0.5686], ["Ge", 0.758, 0.8323, 0.5321], ["O", 0.5985, 0.8664, 0.7273], ["Ge", 0.5186, 0.9215, 0.771], ["O", 0.8104, 0.5206, 0.7802], ["O", 0.7759, 0.2212, 0.4856], ["Ge", 0.9472, 0.0883, 0.8506], ["O", 0.5181, 0.8651, 0.4825], ["O", 0.4131, 0.0039, 0.5613], ["Ge", 0.2171, 0.5521, 0.6782], ["Ge", 0.5739, 0.4977, 0.8271], ["O", 0.7396, 0.7085, 0.5687], ["Ge", 0.5033, 0.227, 0.6622], ["O", 0.6258, 0.6114, 0.4434], ["O", 0.0947, 0.6487, 0.6683], ["O", 0.7637, 0.9579, 0.665], ["O", 0.6687, 0.2636, 0.7629], ["O", 0.7741, 0.7768, 0.48], ["O", 0.359, 0.774, 0.8814], ["Ge", 0.9574, 0.7234, 0.6502], ["O", 0.8916, 0.4795, 0.8734], ["O", 0.2937, 0.0075, 0.9598], ["Si", 0.4466, 0.7464, 0.5004], ["O", 0.4706, 0.4412, 0.4761], ["O", 0.017, 0.5261, 0.4724], ["Ge", 0.3318, 0.7684, 0.8271], ["O", 0.6542, 0.5679, 0.9028], ["O", 0.7853, 0.2005, 0.6686], ["O", 0.4537, 0.9936, 0.899], ["O", 0.4914, 0.0804, 0.4732], ["O", 0.6035, 0.2956, 0.622], ["O", 0.3096, 0.8014, 0.6113], ["Si", 0.2855, 0.5068, 0.846], ["Ge", 0.7724, 0.2892, 0.6231], ["Si", 0.607, 0.3769, 0.7383], ["O", 0.2389, 0.5286, 0.5176], ["O", 0.8287, 0.4317, 0.6367], ["O", 0.9868, 0.6508, 0.9489], ["O", 0.932, 0.2444, 0.9614], ["O", 0.9024, 0.0745, 0.9024], ["O", 0.0037, 0.131, 0.5283], ["Ge", 0.3296, 0.3979, 0.505], ["O", 0.2239, 0.4365, 0.6398], ["Ge", 0.9185, 0.5156, 0.8212], ["O", 0.1465, 0.0131, 0.7472], ["Si", 0.8307, 0.4866, 0.6852], ["O", 0.0474, 0.4534, 0.7977], ["Ge", 0.7276, 0.1259, 0.7805], ["Si", 0.8306, 0.1684, 0.9341], ["Ge", 0.6081, 0.9334, 0.6774], ["O", 0.1048, 0.7564, 0.8853], ["O", 0.6668, 0.3897, 0.85], ["O", 0.8446, 0.6337, 0.6807], ["O", 0.0855, 0.7977, 0.0034], ["Ge", 0.3012, 0.8899, 0.565], ["O", 0.599, 0.8235, 0.8887], ["O", 0.2117, 0.1978, 0.6856], ["O", 0.3387, 0.8842, 0.4336], ["Ge", 0.1061, 0.2474, 0.5484], ["O", 0.1864, 0.5202, 0.8848], ["O", 0.7023, 0.4499, 0.7079], ["O", 0.2831, 0.1233, 0.8087], ["Ge", 0.1294, 0.6201, 0.4937], ["O", 0.6629, 0.9595, 0.542], ["O", 0.4608, 0.7965, 0.9563], ["O", 0.4814, 0.1998, 0.955], ["O", 0.0236, 0.9312, 0.4736], ["Ge", 0.5324, 0.0427, 0.5256], ["O", 0.6637, 0.449, 0.5614]]}, "definitions": "The barrier for holes is the channel's valence edge less the insulator's, and that for electrons is the insulator's conduction edge less the channel's. By our own rule, the glass's valence edge passes over one filled level for every 20 anions, which in oxides usually puts it 0.2 to 0.7 eV under the highest, and with nitrogen can put it further. Its conduction edge passes over up to as many empty levels that are spread over fewer than ten atoms.", "notes_on_the_results": {"why_null": "Most of this design's stacks have no gap, so charge can cross their interfaces and pin the line-up. The mean barriers are left null, as are those of each stack with no gap."}, "run_times": ["r²SCAN and HSE06 on the channel's crystal in our DFT code (8 atoms): 26 s on 16 vCPUs (Intel Xeon).", "melt, quench and vibrations of the glass with PET-MAD, 6 runs (120 atoms): 2,340 to 3,196 s each on 4 vCPUs (AMD EPYC).", "r²SCAN relaxation of the glass in our DFT code, 6 runs (120 atoms): 107 to 389 s each on 16 vCPUs (AMD EPYC, Intel Xeon).", "levels of the glass in our DFT code, once with HSE06 and twice with dielectric-dependent PBE0, 6 runs (120 atoms): 426 to 855 s each on 16 vCPUs (AMD EPYC, Intel Xeon).", "melt and quench of the insulator on the channel with PET-MAD, 10 runs (224 atoms): 963 to 1,662 s each on 16 vCPUs (AMD EPYC, Intel Xeon).", "r²SCAN relaxation of the stack in our DFT code, 10 runs (224 atoms): 125 to 294 s each on 16 vCPUs (AMD EPYC, Intel Xeon)."]}